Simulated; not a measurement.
{"formula": "Ba2Ca2BiAsO", "space_group": "I4mm", "property": "effective masses", "method": {"name": "r²SCAN+rVV10 without spin–orbit coupling or phonons, as the bare bands' conductivity masses, averaged over each edge's carriers at 300 K", "program": "The DFT code and BoltzTraP2 26.3.1"}, "notes": ["A carrier's mass is the harmonic mean over directions.", "The distance to the next band is the least at one k-point, among the states within 0.1 eV of the edge.", "Spin–orbit coupling on its heavy atoms can change the masses markedly.", "Coordinates of k are in the reciprocal axes of the conventional cell.", "The remaining notes are on the crystal's structure and ground state.", "The ground state's two gaps alone don't show whether spin–orbit coupling has inverted the bands.", "Without spin–orbit coupling, the gap in r²SCAN+rVV10 of a compound of Pb, Bi or Po can be far wider than the real one, as it is in PbTe and Bi₂Te₃.", "With spin–orbit coupling a gap in r²SCAN+rVV10 is usually too narrow, unless the bands are inverted, so it needn't be nearer the real one than the gap without."], "caution": "Some of these results are doubtful; see the notes after them.", "structure": {"cell": {"a": 4.805, "c": 17.483}, "sites": [["Ba", "2a", 0, 0, 0], ["Ba", "2a", 0, 0, 0.3368], ["Ca", "4b", 0, 0.5, 0.1577], ["Bi", "2a", 0, 0, 0.7905], ["As", "2a", 0, 0, 0.5391], ["O", "2a", 0, 0, 0.1545]], "relaxed_in": "r²SCAN+rVV10", "starting_structure": "a calculated one from the Open Quantum Materials Database"}, "values": {"electron_mass_mₑ": 0.22, "electron_masses_by_direction_mₑ": {"in the ab plane": 0.16, "along c": 1.3}, "electron_density_of_states_mass_mₑ": 0.29, "effective_density_of_conduction_states_at_300_K_per_cm3": 3.9e+18, "conduction_bottom_at": "zone-boundary point k = (0, 0, 1)", "distance_to_the_next_conduction_band_eV": 1.01, "hole_mass_mₑ": 0.29, "hole_masses_by_direction_mₑ": {"in the ab plane": 0.2, "along c": 2.5}, "hole_density_of_states_mass_mₑ": 0.81, "effective_density_of_valence_states_at_300_K_per_cm3": 1.8e+19, "valence_top_at": "zone-boundary point k = (0, 0, 1)", "distance_to_the_next_valence_band_eV": 0.0}, "ground_state": {"method": "r²SCAN+rVV10", "program": "dft", "energy_above_hull_meV_per_atom": 13, "magnetic_order": "none"}, "notes_on_the_results": {"notes": ["Two bands meet at the valence top.", "Spin–orbit coupling may invert these bands, which would make these masses false."], "on_the_method": {"known_error": "Spin–orbit coupling takes much of this crystal's gap, so these masses can be far off, which our tests don't cover."}}, "run_times": {"this_property": ["r²SCAN+rVV10 single point with band energies, 4 runs (7 atoms, 147 k-points): from 10 s (bands at 1 k-point) to 22 s (bands at 79 k-points) on 4 vCPUs (AMD EPYC), summing to 61 s.", "r²SCAN+rVV10 single point with band energies, 3 runs (7 atoms, 147 k-points): from 10 s (bands at 221 k-points) to 16 s (bands at 320 k-points) on 16 vCPUs (AMD EPYC), summing to 40 s.", "BoltzTraP2, band interpolation and Boltzmann transport (7 atoms, 3 bands, 365 irreducible k-points): 12 s on 4 vCPUs (AMD EPYC).", "Together these used 16 vCPU-minutes."]}}